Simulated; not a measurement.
{"film": "amorphous Y₂Si₂O₇", "guest": "Sb", "charge": "+1", "method": "Plane-wave PAW DFT in our DFT code, at Γ, in fixed periodic cells with one added atom of the guest. Many starts were proposed by a learned potential, and r²SCAN found every structure here, with a cutoff of 330 eV, coarse grids and a held total spin. Energies are single points at those structures, with a free spin and the program's search for lower electronic states, in r²SCAN, r²SCAN+rVV10 and PBEsol at 570 eV, and in HSE06 and DD-PBE0 at 510 eV. (The cutoffs are smooth, and the program's warnings quote their upper ends, 10% higher.) Another method may prefer another site, spin or path than r²SCAN's. DD-PBE0 is PBE0 with 1/ε∞ of exact exchange, here 0.32. A full shell with a wide gap was tested for a magnetic state only in r²SCAN. There is no spin–orbit coupling, and no thermal or zero-point term. A cell's highest filled and lowest empty Kohn–Sham levels are given where they lie at the guest, shifted for its images, which can put them outside the gap.", "cells": "The film is modelled by 5 periodic cells, with no surface, which were chosen from 8 for a low energy and a wide gap. They were quenched from the melt, with springs to keep hot anions from pairing: 5 by the learned potential NEP89, under 1 GPa, at a median of about 9 K/ps. The learned potential PET-MAD-S 1.6 then annealed each briefly and kept whichever of 210 or more local disturbances lowered it, and r²SCAN+rVV10 relaxed it to zero stress. This record uses 2 of them.", "check_against_measurements": "This film and charge haven't been checked. In the method's main check, which it missed, singly charged ions' barriers in SiO₂ and As₂Se₃ were about a quarter too low. Six looser comparisons were from 56% too low to 31% too high, and four disputed or doubtful measurements were missed by factors of 2 to 9.", "known_errors": "Cells' barriers scatter by a median 21% of their mean. A missed chain leaves a barrier too high, and a missed site too low. Searched twice as hard from another seed, 11 barriers under 2.8 eV moved by a mean of 7% (37% at worst). Higher ones are usually too high: 11 moved by a mean of 12% (39% at worst), mostly downwards. The RPA, at r²SCAN's structures, differed from 113 full shells' barriers by a mean of 4%, and VASP's r²SCAN from 14 barriers by 1%. In cells four times as large, 9 barriers at charge +1 moved by a mean of 1.4%, and 3 other saddles weren't found again. Real films have rarer and deeper traps, and other defects, than a few small cells do.", "film_alone": {"atoms_in_a_cell": {"O": 70, "Si": 20, "Y": 20}, "density_g_per_cm3": 4.04, "r²SCAN_permittivity_at_Γ_as_a_median_of_three_cells": {"static": 10.99, "optical": 3.09}, "gap_at_Γ_eV": {"r²SCAN": 4.9, "r²SCAN+rVV10": 4.79, "PBEsol": 4.26, "HSE06": 6.02, "DD-PBE0": 7.46}}, "definitions": "A cell's barrier is the highest top on the lowest chain of hops found that takes the guest from its lowest site to a site at least 10 Å away, and counts from the lowest site. The search, in r²SCAN, pulled the guest from the low sites in many directions, ran elastic bands between some of them, converged the saddles that mattered, and relaxed to both sides of each. The other methods were run only at the first site and r²SCAN's one or two highest tops, so they can miss their own highest. It's that atom's own barrier, with no field and no other defect. The charge is the whole cell's, and the barrier has no correction for its images. The film's strain energy is that of its atoms as they stand, with the guest taken away, over the untouched film. Its lasting change compares the last site with the first, each emptied and relaxed. Two of the film's atoms count as bonded up to 0.33 Å over their covalent radii's sum, unless both are Si, Ge, B or P and they share two or more N, O or C neighbours. A bond is listed as broken or made only if their distance also changes by over 0.5 Å, and a metal's contacts with metals, Si or Ge aren't listed.", "this_charge's_mean_energy_over_the_stablest_at_mid-gap_eV": {"r²SCAN": 0.19, "HSE06": 0.62}, "methods_spread_percent_of_r²SCAN's": 13, "methods_agree_on_the_cells'_order": true, "rates": {"about": "log₁₀ of the rate a second of such a move, from each method's mean barrier, with an assumed prefactor of 10¹³ a second, no field, and the film and the charge unchanged. An error of 0.2 eV is 1.5 powers of ten at 400 °C.", "100 °C": {"r²SCAN": -33.3, "r²SCAN+rVV10": -33.3, "PBEsol": -27.5, "HSE06": -32.5, "DD-PBE0": -33.1, "r²SCAN's_slowest_and_fastest_cells": [-41.4, -25.2]}, "400 °C": {"r²SCAN": -12.7, "r²SCAN+rVV10": -12.7, "PBEsol": -9.5, "HSE06": -12.2, "DD-PBE0": -12.5, "r²SCAN's_slowest_and_fastest_cells": [-17.2, -8.2]}}, "by_cell": {"cell 2": {"search": "24 paths that a learned potential proposed, 640 pulls (8 of them drawing together atoms of the film that had lost a bond) and 18 bands met 296 sites and 77 converged saddles, in 30,223 force calls, of which the last 7,660 gained little or nothing. It had gone on from a lower site that was found after it first ended.", "r²SCAN": {"lowest_site": {"film's_bonds_changed": {"broken": {"Y–O": 31, "Si–O": 1}, "made": {"Y–O": 33, "Si–O": 2}}, "neighbours_Å": "O 2.10, O 2.19, Y 3.42", "guest's_Bader_charge_e": 0.78, "cell's_moment_μB": 0, "highest_filled_level": {"over_the_film's_valence_edge_eV": 1.72, "share_on_the_guest": 0.55}, "lowest_empty_level": {"over_the_film's_valence_edge_eV": 4.16, "share_on_the_guest": 0.44}, "film's_strain_energy_eV": 0.81, "atoms_within_3.6_Å_of_the_guest_xyz": "O 0.35 -2.06 0.16; O 1.66 -0.23 1.41; O -1.52 -1.65 -1.49; O -0.98 2.34 -1.64; O -0.04 0.42 -3.01; Si -0.59 -2.84 -0.92; Y 3.06 0.07 -0.64; Si 1.27 0.13 2.97; O -0.02 3.18 0.67; O -0.31 0.07 3.24; Y -2.47 0.57 2.30; O 2.67 2.14 -0.99"}, "highest_top": {"distance_from_the_lowest_site_Å": 6.8, "film's_bonds_changed_since_then": {"broken": {"Y–O": 5}, "made": {"Y–O": 4}}, "neighbours_Å": "O 2.09, O 2.17, O 2.37, Y 2.77", "guest's_Bader_charge_e": 0.73, "cell's_moment_μB": 0.0, "highest_filled_level": {"over_the_film's_valence_edge_eV": 1.97, "share_on_the_guest": 0.57}, "lowest_empty_level": {"over_the_film's_valence_edge_eV": 3.22, "share_on_the_guest": 0.39}, "film's_strain_energy_eV": 2.22}, "hops": [{"top_eV": 3.37, "top_is": "the highest point of a pull or a band, as no saddle converged", "neighbours_at_the_top_Å": "O 2.23, O 2.29, O 2.33, Y 3.17", "next_site_eV": 1.73, "guest_moves_Å": 3.9, "film's_largest_move_Å": 1.2, "lesser_sites_passed": 2}, {"top_eV": 2.54, "neighbours_at_the_top_Å": "O 2.17, O 2.53, O 2.60, O 2.64, Y 3.08", "next_site_eV": 1.96, "neighbours_there_Å": "O 2.10, O 2.19, O 2.43, Y 2.84", "guest_moves_Å": 2.6, "film's_largest_move_Å": 1.2, "lesser_sites_passed": 2}, {"top_eV": 4.03, "neighbours_at_the_top_Å": "O 2.09, O 2.17, O 2.37, Y 2.77", "next_site_eV": 2.86, "guest_moves_Å": 2.6, "film's_largest_move_Å": 0.7}, {"top_eV": 3.07, "neighbours_at_the_top_Å": "O 2.26, O 2.39, O 2.39, O 2.47, Y 2.88, Y 3.04", "next_site_eV": 1.34, "neighbours_there_Å": "O 2.03, O 2.25, O 2.55", "guest_moves_Å": 4.0, "film's_largest_move_Å": 1.3, "lesser_sites_passed": 2}], "film's_bonds_changed_at_the_end": {"broken": {"Y–O": 6}, "made": {"Y–O": 3}}, "lasting_change_in_the_film_eV": 0.0}}}, "doubts": ["Some of these results are doubtful; see the notes after them."], "notes_on_the_results": {"doubts": ["In cell 1 the guest leaves the film damaged, so a lower way probably exists, which may be a collective one."]}, "run_times": ["further relaxations at one charge, in r²SCAN at the searches' cutoff, in our DFT code, 2 runs (111 atoms): 80 to 81 s each on one H100.", "a stretch of the search for hops, in r²SCAN at the searches' cutoff, in our DFT code, 11 runs (111 atoms): 307 to 2,358 s each on one H100.", "searches for saddles and their ends with a learned potential, and not DFT, 8 runs (111 atoms): 164 to 473 s each on one shared H100.", "saddles from proposed paths, in r²SCAN at the searches' cutoff, in our DFT code, 4 runs (111 atoms): 112 to 194 s each on one H100.", "bands that could complete a lower chain, in r²SCAN at the searches' cutoff, in our DFT code, 4 runs (111 atoms): 18 to 75 s each on one H100.", "relaxations of the film with the guest taken out, in r²SCAN at the searches' cutoff, in our DFT code, 4 runs (110 atoms): 187 to 508 s each on 4 vCPUs (AMD EPYC 9755).", "single points in r²SCAN, with the search for lower states, in our DFT code, 10 runs (110 to 111 atoms): 106 to 1,828 s each on 8 vCPUs (AMD EPYC 9755).", "single points in r²SCAN, then r²SCAN+rVV10, then PBEsol, with the search for lower states, in our DFT code, 4 runs (111 atoms): 398 to 2,049 s each on 8 vCPUs (AMD EPYC 9755).", "single points in HSE06, then DD-PBE0, with the search for lower states, in our DFT code, 4 runs (111 atoms): 37 to 48 s each on one H100."]}